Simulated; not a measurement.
{"formula": "Ni3CuZn2", "space_group": "P4/mmm", "property": "relaxed structure and formation energy", "method": {"name": "r²SCAN", "program": "dft", "known_error": "On alloys and other crystals with few anions or none in our tests, it missed measured formation enthalpies by 0.05 eV per atom and volumes by 1.5% on average. Its competing phases and elements may have used any of our builds. Put on one zero, their energies agreed within 0.13 meV per atom in nine of ten, but about one magnetic run in fifty ended in another state."}, "notes": ["A learned potential took the relaxation's first steps, and DFT finished it. No distortion of lower symmetry was looked for, except any that an order of spins or orbitals brings, so the crystal may be unstable against one.", "The hull is built from a list of measured and predicted phases of these elements, in the same method. Most of those were relaxed by a learned potential and then loosely by DFT, which in a few left the potential's cell as it was.", "In our tests the cohesive energies of 22 transition metals missed by 0.4 eV per atom on average, and a compound carries its elements' errors in proportion.", "The states at the Fermi level are averaged over about 0.1 eV.", "A label such as Ni1 counts that element's sites, in the structure's order.", "The formation energy is relative to ferromagnetic fcc Ni, fcc Cu and hcp Zn.", "Our list of phases has no other structure of this formula, so none was compared."], "caution": "Some of these results are doubtful; see the notes after them.", "values": {"formation_energy_eV_per_atom": -0.144, "energy_above_hull_meV_per_atom": 25, "cohesive_energy_eV_per_atom": 3.61, "band_gap_eV": 0.0, "states_at_fermi_level_per_eV_per_atom": 0.38, "unenhanced_sommerfeld_coefficient_mJ_per_K2_per_mol_of_atoms": 0.89, "density_g_per_cm3": 9.06, "volume_Å3_per_atom": 11.32, "magnetic_order": "none", "dimensions_of_bonding": 3, "is_polar": false, "nearest_neighbours_Å": {"Ni–Cu": 2.43, "Ni–Zn": 2.44}, "neighbours": {"Ni1": "8 Zn at 2.47 Å and 6 Ni (2 at 2.81 and 4 at 2.85 Å)", "Ni2": "4 Cu at 2.43 Å, 4 Zn at 2.44 Å and 6 Ni (1 at 2.73, 1 at 2.81 and 4 at 2.85 Å)", "Cu": "8 Ni at 2.43 Å, 2 Zn at 2.74 Å and 4 Cu at 2.85 Å", "Zn": "8 Ni (4 at 2.44 and 4 at 2.47 Å), 1 Cu at 2.74 Å and 5 Zn (4 at 2.85 and 1 at 2.86 Å)"}, "lowest_mixture_of_other_formulas": [{"formula": "NiZn", "space_group": "P4/mmm", "share_of_atoms": 0.667, "formation_energy_eV_per_atom": -0.254, "structure_is_from": "the Materials Project"}, {"formula": "Cu", "share_of_atoms": 0.167}, {"formula": "Ni", "share_of_atoms": 0.167}], "energy_above_that_mixture_meV_per_atom": 25}, "structure": {"cell": {"a": 2.853, "c": 8.344}, "sites": [["Ni", "1a", 0, 0, 0], ["Ni", "2g", 0, 0, 0.3366], ["Cu", "1d", 0.5, 0.5, 0.5], ["Zn", "2h", 0.5, 0.5, 0.1713]], "relaxed_in": "r²SCAN", "before_relaxation": {"source": "a calculated one from the Alexandria database", "space_group": "P4/mmm", "cell": {"a": 2.753, "c": 9.363}, "sites": [["Ni", "1a", 0, 0, 0], ["Ni", "2g", 0, 0, 0.3374], ["Cu", "1d", 0.5, 0.5, 0.5], ["Zn", "2h", 0.5, 0.5, 0.1702]]}}, "notes_on_the_results": {"notes": ["In a separate calculation of its elastic constants at 0 K, a strain lowered the structure's energy, so it came out mechanically unstable. These values are for it undistorted.", "No lower state came from starting with parallel spins."]}, "run_times": {"relaxation_and_ground_state": ["The learned potential PET-OMat, first guess at the structure, which DFT may not use (6 atoms): 13 s on 4 vCPUs (AMD EPYC).", "r²SCAN single point, 5 runs (6 atoms): from 7 s (486 k-points, light settings) to 17 s (1,296 k-points) on 4 vCPUs (AMD EPYC), summing to 53 s.", "r²SCAN relaxation (6 atoms, 512 k-points, 8 steps): 19 s on 4 vCPUs (AMD EPYC).", "r²SCAN relaxation (6 atoms, 1,296 k-points, 10 steps): 16 s on 16 vCPUs (AMD EPYC).", "r²SCAN single point with band energies (6 atoms, 726 k-points, bands at 288 k-points): 15 s on 4 vCPUs (AMD EPYC).", "Together these used 11 vCPU-minutes."]}}